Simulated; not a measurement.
{"formula": "Ba4Fe2WMoO12", "space_group": "C2", "property": "relaxed structure and formation energy", "method": {"name": "r²SCAN+U (U = 2.5 eV on Fe, 3 eV on W and 2.7 eV on Mo)", "program": "dft", "known_error": "On oxides and halides with a U in our tests, it missed measured formation enthalpies by 0.03 eV per atom and volumes by 1% on average. Its competing phases and elements may have used any of our builds. Put on one zero, their energies agreed within 0.13 meV per atom in nine of ten, but about one magnetic run in fifty ended in another state."}, "notes": ["A learned potential took the relaxation's first steps, and DFT finished it. No distortion of lower symmetry was looked for, except any that an order of spins or orbitals brings, so the crystal may be unstable against one.", "The values with spin–orbit coupling rest on a further run, with no atom moved and the spins started along c. All the others leave it out.", "The hull is built from a list of measured and predicted phases of these elements, in the same method. Most of those were relaxed by a learned potential and then loosely by DFT, which in a few left the potential's cell as it was.", "The energies of the metals with a U, and of O₂, F₂ and Cl₂, each have a shift that is fitted to measured formation enthalpies.", "A label such as Ba1 counts that element's sites, in the structure's order.", "The formation energy is relative to bcc Ba, Fe's fitted energy, W's fitted energy, Mo's fitted energy and O₂'s fitted energy.", "The formation energy isn't corrected for spin–orbit coupling.", "In our tests on oxides, the gap in r²SCAN with a U missed measured ones by 0.5 eV on average, and was about as often too wide as too narrow.", "r²SCAN+U can choose the wrong magnetic order, or give one to a crystal that really has none.", "With a U, an order of the d orbitals can distort a crystal far more than it really does."], "caution": "Some of these results are doubtful; see the notes after them.", "values": {"formation_energy_eV_per_atom": -2.615, "energy_above_hull_meV_per_atom": 0, "band_gap_eV": 1.24, "density_g_per_cm3": 6.94, "volume_Å3_per_atom": 13.55, "magnetic_order": "antiferromagnetic", "kind_of_order_is_decided_in_this_method": true, "net_moment_μB_per_formula_unit": 0.0, "band_gap_with_spin_orbit_eV": 1.24, "dimensions_of_bonding": 3, "is_polar": true, "nearest_neighbours_Å": {"Mo–O": 1.9, "W–O": 1.9, "Fe–O": 2.07, "Ba–O": 2.83}, "neighbours": {"Ba1 and Ba2": "12 O at 2.83 to 2.94 Å [BaO₁₂ cuboctahedron]", "Fe": "6 O at 2.07 to 2.20 Å [FeO₆ octahedron]", "W": "6 O (2 at 1.90, 2 at 1.92 and 2 at 1.96 Å) [WO₆ octahedron]", "Mo": "6 O (2 at 1.90, 2 at 1.92 and 2 at 1.97 Å) [MoO₆ octahedron]", "O1, O4 and O5": "1 Mo at 1.90 to 1.97 Å, 1 Fe at 2.07 to 2.19 Å (Mo–O–Fe 178°) and 4 Ba at 2.83 to 2.92 Å", "O2, O3 and O6": "1 W at 1.90 to 1.96 Å, 1 Fe at 2.08 to 2.20 Å (W–O–Fe 178°) and 4 Ba at 2.83 to 2.94 Å"}, "shortest_distances_of_other_pairs_Å": {"Ba–Fe": 3.51, "Ba–Mo": 3.52, "Ba–W": 3.52}, "lowest_mixture_of_other_formulas": [{"formula": "Ba2FeMoO6", "space_group": "I4/mmm", "share_of_atoms": 0.5, "formation_energy_eV_per_atom": -2.548}, {"formula": "Ba2FeWO6", "space_group": "I4/mmm", "share_of_atoms": 0.5, "formation_energy_eV_per_atom": -2.678, "structure_is_from": "the Materials Project"}], "energy_above_that_mixture_meV_per_atom": -2}, "structure": {"cell": {"a": 10.036, "b": 5.736, "c": 10.038, "beta": 110.34}, "sites": [["Ba", "4c", 0.1253, 0, 0.3761], ["Ba", "4c", 0.1248, 0.4944, 0.874], ["Fe", "4c", 0.2499, 0.4974, 0.2505], ["W", "2a", 0, 0.9923, 0], ["Mo", "2b", 0, 0.5016, 0.5], ["O", "4c", 0.1164, 0.5069, 0.3829], ["O", "4c", 0.1167, 0.988, 0.8831], ["O", "4c", 0.1185, 0.2245, 0.1185], ["O", "4c", 0.1187, 0.2706, 0.6182], ["O", "4c", 0.1201, 0.747, 0.6195], ["O", "4c", 0.1199, 0.7485, 0.1195]], "relaxed_in": "r²SCAN+U (U = 2.5 eV on Fe, 3 eV on W and 2.7 eV on Mo)", "before_relaxation": {"source": "a calculated one from the Alexandria database", "space_group": "R-3m", "cell": {"a": 5.809, "c": 28.387}, "sites": [["Ba", "6c", 0, 0, 0.1263], ["Ba", "6c", 0, 0, 0.3769], ["Fe", "6c", 0, 0, 0.2477], ["W", "3a", 0, 0, 0], ["Mo", "3b", 0, 0, 0.5], ["O", "18h", 0.1604, 0.8396, 0.9602], ["O", "18h", 0.1656, 0.8344, 0.4589]]}}, "notes_on_the_results": {"notes": ["The crystal's relaxation began in space group R-3m with 20 atoms in the primitive cell, and didn't keep that symmetry.", "Through its 12 O, Ba1 shares faces with 6 Ba, 4 Fe, 1 W and 3 Mo, and corners with 12 Ba. Through its 12 O, Ba2 shares faces with 6 Ba, 4 Fe, 3 W and 1 Mo, and corners with 12 Ba. Through its 6 O, Fe shares faces with 8 Ba, and corners with 3 W and 3 Mo. Through its 6 O, W shares faces with 8 Ba, and corners with 6 Fe. Through its 6 O, Mo shares faces with 8 Ba, and corners with 6 Fe.", "No other structure of this formula was found to lie lower.", "Occupations of the d shells' natural orbitals, out of 1 for each spin, with U = 2.5 eV on Fe and 2.7 eV on Mo and 3 eV on W: Fe, majority 1.00 × 2, 0.99 × 3 and minority 0.94, 0.13, 0.08, 0.05, 0.04; W, 0.39 × 2, 0.36 × 2, 0.35 in both spins; Mo, 0.41 × 2, 0.40, 0.39, 0.37 in both spins.", "The electrons with a U may settle in several states, and this is the lowest that a search found in this cell. The orbitals with a U have less symmetry than the starting structure, and the atoms were free to follow.", "Whether the band gap is direct is left open, since the calculated cell, of 40 atoms, is nearly 4 copies of a smaller one, whose bands it folds together."]}, "run_times": {"relaxation_and_ground_state": ["The learned potential PET-OMat, first guess at the structure, which DFT may not use (20 atoms): 11 s on 4 vCPUs (AMD EPYC).", "r²SCAN+U single point, 6 runs (20 atoms): from 18 s (64 k-points, light settings) to 63 s (32 k-points, spin-polarised) on 4 vCPUs (AMD EPYC), summing to 4.2 min.", "r²SCAN+U single point, 15 runs (spin-polarised): from 16 s (40 atoms, 12 k-points, light settings) to 71 s (40 atoms, 50 k-points, light settings) on 16 vCPUs (AMD EPYC), summing to 10 min.", "r²SCAN+U search for the lowest filling of the orbitals, 3 runs (spin-polarised, light settings): from 3.4 min (40 atoms, 9 k-points) to 8.9 min (20 atoms, 16 k-points) on 4 vCPUs (AMD EPYC), summing to 18 min.", "r²SCAN+U relaxation, 6 runs (spin-polarised): from 40 s (20 atoms, 64 k-points, 5 steps) to 3.1 min (40 atoms, 80 k-points, 5 steps) on 16 vCPUs (AMD EPYC), summing to 7.7 min.", "r²SCAN+U single point with band energies, 4 runs (40 atoms, spin-polarised): from 27 s (12 k-points, bands at 11 k-points) to 2.1 min (80 k-points, bands at 50 k-points) on 16 vCPUs (AMD EPYC), summing to 5.8 min.", "r²SCAN+U+SOC single point with band energies (40 atoms, 12 k-points, bands at 11 k-points): 70 s on 16 vCPUs (AMD EPYC).", "Together these used 8.1 vCPU-hours."]}}